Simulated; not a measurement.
{"formula": "ZrTaAg", "space_group": "P4/nmm", "property": "optical response and colour of a metal", "method": {"name": "r²SCAN", "program": "dft", "known_error": "In our tests on 21 metals, its reflectance near 633 nm missed the measured one by 4 percentage points in the median, but by 19 to 28 in copper, TiN and AuAl₂, and in an earlier test by 38 in VN."}, "notes": ["The spectrum is that of independent particles, without local fields or spin–orbit coupling. The free electrons' damping isn't calculated, but taken as 0.1 eV. The transitions between bands are smeared by 0.1 eV, and their lifetimes, which would smooth peaks and dips, are left out.", "A reflectance is a flat surface's at normal incidence, and the colour is that of its mirror reflection in daylight. They and ε are means over polarisations. The film is free-standing and has that mean ε, and the sunlight is AM1.5G. The sphere is far smaller than the wavelength, and a value for a range is a mean over photon energy. The dip is the lowest clear local minimum from 390 to 750 nm, and its place is only rough.", "r²SCAN puts the filled d bands of Ag too high, so any transitions from them begin too low, in a true metal by some tenths of an eV.", "The lowest plasmon is taken as the first energy at which ε₁ rises through zero with an ε₂ under 2, or under 5 if that zero is sharp. The strongest peak of energy loss can lie far higher. Over 8 eV ε₁ often grazes zero, so the plasmon can be many eV wide, and another zero could have counted. Its energy hasn't been tested against measurement."], "values": {"unscreened_plasma_energy_of_free_electrons_eV": 4.64, "least_unscreened_plasma_energy_over_polarisations_eV": 3.82, "polarisation_of_plasmon_and_onset": "across c", "lowest_plasmon_eV": 12.81, "interband_onset_eV": null, "reflectance_percent": {"450 nm": 56, "550 nm": 59, "633 nm": 53, "650 nm": 53}, "permittivity_at_633_nm": {"ε1": 5.7, "ε2": 23}, "dip_in_reflectance": {"wavelength_nm": 630, "reflectance_percent": 53}, "interband_ε2": {"0.5 eV": 42, "0.75 eV": 32, "1 eV": 24, "1.25 eV": 23, "1.5 eV": 24, "2 eV": 23, "3 eV": 14, "5 eV": 10}, "colour_CIELAB": {"L*": 80, "a*": -4, "b*": 1, "C*": 4}, "sunlight_absorbed_by_an_opaque_piece_percent": 42, "daylight_through_a_10_nm_film_percent": 17, "width_of_hyperbolic_range_eV": 0.0, "absorption_of_a_small_sphere_in_water_um2_per_um3": {"400 to 700 nm": 13, "700 to 1350 nm": 5.3}, "mean_interband_ε2_from_800_to_2500_nm": 27}, "structure": {"origin_choice": 2, "cell": {"a": 3.422, "c": 9.835}, "sites": [["Zr", "2c", 0.25, 0.25, 0.2463], ["Ta", "2c", 0.25, 0.25, 0.5757], ["Ag", "2c", 0.25, 0.25, 0.9241]], "relaxed_in": "r²SCAN", "starting_structure": "a calculated one from the Alexandria database"}, "ground_state": {"method": "r²SCAN", "program": "dft", "energy_above_hull_meV_per_atom": 39, "magnetic_order": "none"}, "notes_on_the_results": {"notes": ["The free electrons' plasma energy is 4.64 eV (5.0 across c and 3.8 along c). The plasmon is given for light polarised across c, where the crystal conducts best. That polarisation's ε₁ first rises through zero at 1.45 eV, but with an ε₂ of 23 that is too damped to count as a plasmon. The lowest zero that is sharp, or has little loss, is the plasmon at 12.81 eV.", "Up to 8 eV, the mean ε₂ of the transitions between bands has a local peak of 13 at 5.4 eV. For light polarised across c, the ε₂ of the transitions between bands is already over 1 at 0.3 eV, the lowest energy that is looked at, so no onset is given. A clear window, in which it stays under 1 just above the plasmon, is looked for only where the plasmon lies under 5 eV.", "Between 0.5 and 5 eV, a small sphere of it in water absorbs with its most prominent peak at 4.44 eV, where its cross-section for each volume is 53 μm² per μm³ and ε is −0.93 + 7.6i for the polarisation that absorbs most. The sphere's plasmon needs ε₁ near −3.5 and a small ε₂.", "From 0.97 eV to 1.44 eV, ε₁ is negative for one polarisation and positive for another, and that is the widest of several such stretches. But to count as hyperbolic it has to be larger in size than ε₂ in both, and no such range is 0.05 eV wide. Within that stretch it comes nearest at 1.08 eV, where ε is −5.5 + 28i across c and 4.6 + 22i along c."]}, "run_times": {"this_property": ["r²SCAN single point with independent-particle optics (6 atoms, 486 k-points, 100 bands, k·p interpolation between the k-points): 53 s on 4 vCPUs (AMD EPYC)."]}}